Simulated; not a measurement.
{"formula": "Ga2Te3", "space_group": "Cc", "property": "Seebeck coefficient against doping and temperature", "of": {"carriers": "electrons"}, "method": {"name": "Boltzmann equation at a constant relaxation time, on HSE06's bands with spin–orbit coupling, as our own script fitted them to its levels and r²SCAN's", "program": "The DFT code and BoltzTraP2 26.3.1", "known_error": "In our tests on 16 doped crystals with gaps under 1 eV in r²SCAN, it missed 66 measured coefficients by 20 μV/K in the median, and nine in ten by under 70."}, "notes": ["BoltzTraP2 interpolated the bands from 469 k-points that symmetry leaves distinct, and misses further points near the edges by about 3 meV.", "Each mass is that of one parabolic band with as many electrons and the same conductivity or Seebeck coefficient.", "The values without an axis are for grains of all orientations side by side. In so low a symmetry the axes are the conductivity's principal ones, which are found anew at each doping and temperature.", "While one sign of carrier conducts, the coefficient depends on how the relaxation time changes with energy, and not on its length. The second set of values has scattering in proportion to the density of states, which in doped crystals missed measurements by more, nearly always falling short, and sometimes had the wrong sign.", "Doping only moves the Fermi level in the static crystal's bands, which is crude at 10²¹ per cm³. Phonon drag and polarons are left out, and whether the crystal can be so doped or so heated isn't calculated.", "The remaining notes are on the crystal's structure and ground state.", "Without spin–orbit coupling, a narrow gap in r²SCAN+rVV10 of a compound of Sb, Te, Hg or Tl can be too wide as well as too narrow.", "With spin–orbit coupling a gap in r²SCAN+rVV10 is usually too narrow, so it needn't be nearer the real one than the gap without."], "caution": "Some of these results are doubtful; see the notes after them.", "values": {"net_doping_per_cm3": [1e+18, 1e+19, 1e+20, 1e+21], "seebeck_coefficient_microvolt_per_K": {"300 K": [-456, -265, -112, -48], "600 K": [-582, -386, -209, -89], "900 K": [-656, -462, -274, -120]}, "seebeck_coefficient_with_scattering_by_density_of_states_microvolt_per_K": {"300 K": [-369, -183, -49, -26], "600 K": [-482, -287, -116, -43], "900 K": [-547, -358, -175, -60]}, "seebeck_coefficient_by_axis_microvolt_per_K": {"best conducting": {"300 K": [-460, -268, -112, -47], "600 K": [-581, -385, -207, -86], "900 K": [-655, -459, -271, -117]}, "second": {"300 K": [-450, -260, -108, -48], "600 K": [-576, -380, -204, -86], "900 K": [-646, -456, -268, -114]}, "third": {"300 K": [-456, -266, -120, -54], "600 K": [-595, -400, -225, -100], "900 K": [-674, -482, -293, -136]}}, "conductivity_over_relaxation_time_1e18_per_ohm_m_s": {"300 K": [0.084, 0.84, 7.4, 55], "600 K": [0.071, 0.71, 6.6, 54], "900 K": [0.063, 0.62, 6.0, 51]}, "conductivity_over_relaxation_time_by_axis_1e18_per_ohm_m_s": {"best conducting": {"300 K": [0.14, 1.4, 13, 91], "600 K": [0.12, 1.2, 11, 88], "900 K": [0.1, 1.0, 10, 83]}, "second": {"300 K": [0.074, 0.72, 6.1, 43], "600 K": [0.06, 0.59, 5.4, 42], "900 K": [0.051, 0.5, 4.8, 39]}, "third": {"300 K": [0.039, 0.38, 3.4, 32], "600 K": [0.035, 0.34, 3.3, 32], "900 K": [0.033, 0.33, 3.2, 31]}}, "undoped_seebeck_coefficient_microvolt_per_K": {"600 K": -92, "900 K": -127}, "undoped_seebeck_coefficient_with_scattering_by_density_of_states_microvolt_per_K": {"600 K": 357, "900 K": 214}, "undoped_seebeck_coefficient_by_axis_microvolt_per_K": {"best conducting": {"600 K": 133, "900 K": 0}, "second": {"600 K": -644, "900 K": -426}, "third": {"600 K": 114, "900 K": 10}}, "undoped_conductivity_over_relaxation_time_1e18_per_ohm_m_s": {"600 K": 6.6e-05, "900 K": 0.0057}, "undoped_conductivity_over_relaxation_time_by_axis_1e18_per_ohm_m_s": {"best conducting": {"600 K": 0.0001, "900 K": 0.0084}, "second": {"600 K": 5.7e-05, "900 K": 0.0051}, "third": {"600 K": 3.8e-05, "900 K": 0.0035}}, "undoped_carriers_of_each_sign_per_cm3": {"600 K": 490000000000000.0, "900 K": 5e+16}, "fermi_level_above_the_conduction_band_bottom_eV": {"300 K": [-0.06, 0.0, 0.1, 0.3], "600 K": [-0.2, -0.08, 0.06, 0.28], "900 K": [-0.37, -0.19, 0.0, 0.26]}, "conductivity_mass_in_electron_masses": {"300 K": [0.33, 0.34, 0.38, 0.51], "600 K": [0.39, 0.4, 0.43, 0.52], "900 K": [0.45, 0.45, 0.47, 0.55]}, "seebeck_mass_in_electron_masses": {"300 K": [0.75, 0.77, 0.89, 1.6], "600 K": [0.99, 1.0, 1.1, 1.6], "900 K": [1.2, 1.2, 1.3, 1.5]}, "highest_power_factor_over_relaxation_time_1e10_W_per_m_K2_s": {"300 K": 14, "600 K": 44, "900 K": 75}, "doping_at_that_power_factor_per_cm3": {"300 K": 6e+20, "600 K": 7e+20, "900 K": 8e+20}, "seebeck_coefficient_at_that_power_factor_microvolt_per_K": {"300 K": -63, "600 K": -105, "900 K": -136}, "with_a_coefficient_of_at_least_100_microvolt_per_K": {"highest_power_factor_over_relaxation_time_1e10_W_per_m_K2_s": {"300 K": 9.5}, "doping_at_that_power_factor_per_cm3": {"300 K": 1e+20}, "seebeck_coefficient_at_that_power_factor_microvolt_per_K": {"300 K": -101}}, "gap_of_these_bands_eV": 1.15}, "structure": {"cell": {"a": 7.231, "b": 12.634, "c": 7.21, "beta": 108.83}, "sites": [["Ga", "4a", 0, 0.0866, 0], ["Ga", "4a", 0.0283, 0.2497, 0.5032], ["Te", "4a", 0.1275, 0.4176, 0.3581], ["Te", "4a", 0.1384, 0.2637, 0.8915], ["Te", "4a", 0.1697, 0.0772, 0.3873]], "relaxed_in": "r²SCAN+rVV10", "starting_structure": "a calculated one from the Materials Project"}, "ground_state": {"method": "r²SCAN+rVV10", "program": "dft", "energy_above_hull_meV_per_atom": 0, "magnetic_order": "none"}, "notes_on_the_results": {"notes": ["The bands are r²SCAN's, corrected by a fit to HSE06's own levels at 38 k-points. Near the edges the fit misses a point that is left out of it by about 4 meV, on average.", "The bands have a gap of 1.15 eV, against a gap of 0.80 eV in r²SCAN with spin–orbit coupling.", "Within 0.3 eV of their bottom, the conduction bands have minima at a point near k = (0.35, 0.98, −0.37) (2 valleys), at Γ (one valley, 0.15 eV higher), at a point near k = (0.4, 0.83, −0.43) (2 valleys, with one spin, 0.17 eV higher), at the zone-boundary point k = (0, 1, 0) (one valley, 0.17 eV higher) and further off at other points. Here k is in the reciprocal axes of the conventional cell. Valleys with a barrier of under 15 meV between them count as one. Where the coupling parts the spins, a valley that is named for a point may lie beside it.", "The undoped values hang on the gap, and the coefficient above all on the assumption that electrons and holes have the same relaxation time. At 600 and 900 K the two sets disagree even in its sign, so the bands alone don't settle it. At 600 and 900 K they hold only for a perfect crystal, since a real one's defects can outnumber so few carriers. At 600 K the coefficient can be tens of μV/K off, since the sums count no state over 18 kT from the Fermi level. At 300 K the gap is too wide for the sums to give them.", "The highest power factor is sought among the dopings of 10¹⁷ to 10²¹ per cm³ that give the coefficient the carriers' own sign, and leave the Fermi level within 0.5 eV of the gap. At 300 K its coefficient is under 100 μV/K in size, so the carriers' own conduction of heat would leave a poor thermoelectric."]}, "run_times": {"this_property": ["r²SCAN single point, 2 runs (10 atoms): 14 s (36 k-points) and 27 s (5×5×5 k-mesh) on 4 vCPUs (AMD EPYC).", "r²SCAN single point with band energies (10 atoms, 36 k-points, bands at 79 k-points): 18 s on 16 vCPUs (AMD EPYC).", "r²SCAN single point with band energies, 2 runs (10 atoms, 36 k-points): 24 s (bands at 30 k-points) and 26 s (bands at 46 k-points) on 4 vCPUs (AMD EPYC).", "r²SCAN+SOC single point with band energies, 9 runs (10 atoms, 36 k-points): from 19 s (bands at 8 k-points) to 68 s (bands at 87 k-points) on 16 vCPUs (AMD EPYC), summing to 7.3 min.", "Gaussian-process model of a hybrid's correction to the bands, 3 runs: 3 to 4 s each on 4 vCPUs (AMD EPYC), summing to 10 s.", "HSE06+SOC single point with band energies, 3 runs (10 atoms, 18 k-points, light settings): from 2.1 min (bands at 9 k-points) to 2.5 min (bands at 12 k-points) on 32 vCPUs (AMD EPYC), summing to 6.8 min.", "BoltzTraP2, band interpolation and Boltzmann transport (10 atoms, 16 bands, 469 irreducible k-points): 18 s on 4 vCPUs (AMD EPYC).", "BoltzTraP2, band interpolation and search for valleys (10 atoms, 16 bands, 469 irreducible k-points): 17 s on 4 vCPUs (AMD EPYC).", "Together these used 5.8 vCPU-hours."]}}